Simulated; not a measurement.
{"film": "amorphous In–Si oxide (In:Si = 14:1)", "defect": "one H in an oxygen vacancy", "series": "Single H atoms in oxygen vacancies in amorphous In–Si oxide (In:Si = 14:1), from site to site", "method": "Plane-wave PAW DFT in our DFT code, at the one k-point (¼, ¼, ¼) and at the film's own fixed lattice. r²SCAN found the structures, with the middle of a smooth cutoff at 330 eV in the searches and then at 540 eV. HSE06, DD-PBE0 and HISS are single points at those structures, at 510 eV. DD-PBE0 has 1/ε∞ = 0.252 of exact exchange, by the film's calculated ε∞, and HISS is a double range-separated hybrid. An even number of electrons was relaxed without spin, and then tested for a lower magnetic state in r²SCAN, but in the hybrids only at saddles with a narrow gap. \"HSE06, relaxed\" is no single point, but has each structure converged again in HSE06. At each charge DFT relaxed starting structures about the site, and for a full shell that stayed there a learned potential proposed more. The lowest form at the site was taken, which needn't be the lowest in the cell. Where hops were searched, it then settled, step by step, into any lower minimum that it reaches with its electrons kept, either over less than 0.2 eV or, if that minimum is no hop away, by a way no higher than its lowest hop. Values are for the settled form unless they say otherwise. Only forms with the H on metal were searched, and a hydroxyl beside trapped electrons may lie lower, as one did by 1.1 eV in r²SCAN in a cell of amorphous SnO₂. Further electrons count as the defect's if a metal within 4.2 Å of the H has a good share of them, so their trap may be a new bond beside it. Some starts at −1 moved metals, an O or the H by 1 to 3 Å to make room for one, and how fast such a form arises is unknown. The learned potential followed up only the first round of those starts, and only where that gave a new or lower form. A formation energy has the Fermi level at the conduction edge, counts O from ½O₂ and H from ½H₂ at rest, and has Kumagai and Oba's correction for a charge's images. A level (q/q′) is the Fermi level at which those charges tie. Levels are counted from the same method's conduction edge in the perfect cell, with its atoms at rest, so a negative one is in the gap and a positive one in the band. That edge is at Γ, from a 2×2×2 mesh. Electrons that spread over more than a quarter of the atoms are the band's, and give no value. Atoms' shares and charges, lengths and harmonic wavenumbers are r²SCAN's. A free energy adds the ideal gas and three modes for each atom that comes or goes, and no other change in the film's vibrations or edges. To see whether the glass itself had relaxed, each full shell's form was undone, with any missing O put back in the best of up to 25 holes. A form one hop away wasn't, and may include such a gain. It's the end of one of the lowest few hops, and others may end lower. A metal counts as bonded to O and to H within 2.65 and 2.45 Å for In and 2.15 and 1.95 Å for Si. A bond to O is broken or made if it passes that by 0.15 Å on both sides. Coordinates are in Å from the O, the vacant site, the H or the middle of two H.", "film's_making": "The film is modelled by 6 cubic and periodic cells of 152 atoms, with no surface and no hydrogen of their own. They're fully oxidised (In at +3, Si at +4), so no cation dopes them, and they have no carriers. A learned potential cooled each from a melt, at 30 K/ps from 1,900 to 700 K, at no pressure. Its cations began mixed at random, and cells so small can't show whether they would separate. 1 more of this film's cells was dropped for beginning to crystallise. r²SCAN relaxed the cells to zero pressure, though a cube keeps a shear stress, mostly of 1 to 2 GPa, and aged them: it put a vacancy (neutral, and +2) or a proton at each O, or a hydride beside each metal atom, relaxed, undid that and relaxed again, and kept forms that were over 0.04 eV lower with no O–O or metal–metal bond. A wider search can still find lower ones. A sputtered or ALD film isn't made so, and its structure may differ.", "known_errors": "A random sample of defects was repeated, across some tens of amorphous oxides of In or Sn with various other cations. At the same structures, 34 r²SCAN levels differed in VASP by 0.03 eV, and 70 formation energies by 0.05 (root mean squares; 2 and 4% of the gap). From each method's conduction edge, 136 levels lay on average 0.53 eV higher in r²SCAN than in the RPA with G₀W₀'s edge, and 0.38 higher in HSE06 (20 and 14% of G₀W₀'s gap). DD-PBE0's and HISS's differed from the RPA's by 2 and 4% of it (root mean squares), though their gaps are 19 and 23% wider. None of those was a one-electron level, or that of a hydroxyl's own search. The following tests are of the same methods in amorphous In–Ga–Zn oxides, and not in this film. At 34 sites r²SCAN's search was repeated with twice the effort and another seed. Of their 60 forms, 49 kept their energy within 0.05 eV. Seven came out lower, by up to 0.4 eV (about 30% of r²SCAN's gap), and four higher, by up to 0.75. Forms in five compositions were relaxed again in cells eight times as large, in r²SCAN at the lower cutoff and with no new search. Some bare vacancies then gave their electrons to the band, and fell by 0.4 to 1.5 eV (30% of r²SCAN's gap or more), so the small cell can hold forms that a film wouldn't. They were all three neutral ones whose filled level lay within 0.3 eV of the conduction edge, three of 13 from there to 0.7, and seven of nine at +1 within 0.6, but none of 13 deeper forms. With electrons kept at the defect, 39 levels moved by 0.05 eV (root mean square; 4% of that gap), and 81 formation energies by 0.06, but 20 others, in which more than five atoms move over 0.5 Å, by 0.18 (15%). Those tests were made before starts that rearrange the film were added at −1. With about twice the starts, that form's energy then stayed within 0.05 eV at 11 of 16 sites, fell at two, by up to 0.7 eV (about half of r²SCAN's gap), and rose at three, by up to 0.5. In cells eight times as large, 20 forms with two electrons trapped beside one H were relaxed again too. Five of the nine whose filled level lay over r²SCAN's conduction edge or within 0.3 eV of it gave them to the band, but none of 11 deeper ones. With their electrons kept, their levels moved by 0.05 eV (root mean square; 3% of r²SCAN's gap).", "lab_check": "Nothing that this method gives for defects in this film has been checked against measurements. Against six measured amorphous oxides with Sn or Mg, HSE06's gaps were on average 31% too narrow, and HISS's and DD-PBE0's 12 and 15% off (root mean squares). What follows is of the same method in oxides of In, Ga and Zn alone. We found no measured thermodynamic level or formation energy of this defect in an amorphous film, so those and their trends with composition are unchecked. In crystalline ZnO, r²SCAN makes H on an O site a shallow donor, as is observed. Five of hydrogen's harmonic wavenumbers in crystalline ZnO and In₂O₃ were 5.3% from measured ones in r²SCAN (root mean square, with the stretches' anharmonicity taken out), which just misses our bar of 5%. This defect's two were 8% low and 5% high. HSE06's gap of amorphous InGaZnO₄ is 21% under measured ones, and DD-PBE0's and HISS's are 8 to 9% over.", "cell": {"atoms": "In56 Si4 O92", "side_Å": 12.56, "film's_density_g/cm³": 6.66}, "site": "cell 1, site 74 (In4), an O that was chosen at random, apart from its cell's others", "that_O_in_the_perfect_film": {"its_metals_(and_how_many_O_each_has)": "In at 2.04 Å (5 O), In at 2.14 Å (6 O), In at 2.24 Å (6 O), In at 2.28 Å (6 O)", "Bader_charge_e": -1.28, "electron's_potential_energy_over_the_mean_at_O_eV": -0.26, "atoms_within_3.5_Å_xyz": "O 0.00 0.00 0.00; In -0.35 -1.79 -0.92; In -0.83 0.78 1.81; In 2.21 -0.28 0.22; In -0.33 1.83 -1.31; O -0.18 2.51 0.79; O 1.85 1.66 -0.93; O 1.35 -2.48 0.21; O -0.83 -1.21 2.62; O 0.62 -1.19 -2.75; O -2.44 1.42 -1.61; O 0.90 0.83 3.28"}, "cell's_gap_eV": {"r²SCAN": 1.06, "HSE06": 2.05, "DD-PBE0": 2.76, "HISS": 3.02, "HSE06, relaxed": 2.12}, "calculated_static_permittivity_in_the_correction": 15.2, "charges": [{"charge": "+1", "starting_structures": "26", "hydrogen_is": "H on metal", "hydrogen": [{"nearest_O_Å": 2.458, "its_metals": "In at 1.82 Å (4 O), In at 2.02 Å (5 O), In at 2.32 Å (6 O)", "Bader_charge_e": -0.45}], "has_settled_at_another_O_site": {"its_metals_(and_how_many_O_each_has)": "In at 2.15 Å (5 O), In at 2.19 Å (6 O), In at 2.23 Å (6 O), In at 2.36 Å (6 O)", "Bader_charge_e": -1.27, "electron's_potential_energy_over_the_mean_at_O_eV": -0.02}, "from_the_chosen_site_Å": 1.27, "film's_change": {"furthest_move": "O by 1.90 Å", "move_over_0.5_Å": "10 O and 2 In", "bonds_broken": "8 In–O", "bonds_made": "5 In–O"}, "atoms_within_3.5_Å_xyz": "H 0.00 0.00 0.00; In 0.53 -1.70 -0.39; In 0.62 1.60 -1.06; In 0.49 0.53 2.20; O -1.52 1.30 -1.43; O 1.58 -1.39 1.42; O 1.01 2.14 0.99; O -1.89 0.70 1.87; O 2.70 0.81 -0.68; O -0.99 -2.05 -1.81; O -2.95 -1.05 -0.29; O 1.69 -1.62 -2.17; In -2.57 1.92 0.26; In -2.36 -0.45 -2.26", "H's_wavenumbers_cm⁻¹": [1559, 800, 737], "formation_energy_eV": {"r²SCAN": 2.53, "HSE06": 2.49, "DD-PBE0": 2.81, "HISS": 3.2, "HSE06, relaxed": 2.43}, "of_which_the_images'_correction_in_r²SCAN_eV": 0.06, "a_lower_form_one_hop_away": {"hop": "from H on metal to a hydroxyl", "barrier_in_r²SCAN_eV": 0.75, "formation_energy_eV": {"r²SCAN": 1.86, "HSE06": 1.83, "DD-PBE0": 2.2, "HISS": 2.9, "HSE06, relaxed": 1.78}}, "formation_energy_at_the_chosen_site,_before_it_settles_eV": {"r²SCAN": 2.7, "HSE06": 2.62, "DD-PBE0": 2.94, "HISS": 3.23, "HSE06, relaxed": 2.63}, "to_add_for_a_free_energy_eV": {"note": "Those two gases can't be in equilibrium together. In H₂, water sets a far lower potential for O, which wasn't calculated."}}, {"charge": "0", "starting_structures": "3, of which 3 gave electrons to the conduction band", "no_form": "r²SCAN found none here, and the hybrids weren't tried."}, {"charge": "−1", "starting_structures": "68, of which 53 gave electrons to the conduction band and 1 trapped their charge elsewhere in the film", "hydrogen_is": "H on metal", "hydrogen": [{"nearest_O_Å": 2.539, "its_metals": "In at 1.88 Å (5 O), In at 1.97 Å (5 O)", "Bader_charge_e": -0.45}], "trapped_electrons": {"of_the_highest_filled_level": "In with 4 O has 22% (and gains 0.73 e), In with 5 O has 11% (and gains 0.34 e)", "closest_of_those_metals": "In–In at 3.09 Å, against 3.77 in the perfect film"}, "from_the_chosen_site_Å": 2.62, "film's_change": {"furthest_move": "O by 0.93 Å", "move_over_0.5_Å": "1 O and 1 In", "bonds_broken": "1 In–O"}, "atoms_within_3.5_Å_xyz": "H 0.00 0.00 0.00; In -0.05 1.60 0.99; In 0.51 0.19 -1.90; O 0.91 2.14 -1.01; O 1.20 -2.23 0.31; In -0.02 -1.65 1.96; O -1.57 -2.00 0.40; O -1.79 -0.21 -1.95; O -2.20 1.24 0.92; O 2.58 0.07 -1.35; O 2.11 1.16 1.66; In -3.00 -0.43 -0.09; In -0.29 -2.83 -1.08; O 0.74 -1.81 -2.67", "H's_wavenumbers_cm⁻¹": [1294, 1077, 722], "trapped_electrons'_Kohn–Sham_level_eV": {"r²SCAN": -0.13, "HSE06": -0.63, "DD-PBE0": -1.29, "HISS": -1.14, "HSE06, relaxed": -0.66}, "formation_energy_eV": {"r²SCAN": 4.96, "HSE06": 4.6, "DD-PBE0": 4.31, "HISS": 4.69, "HSE06, relaxed": 4.57}, "of_which_the_images'_correction_in_r²SCAN_eV": 0.08, "to_add_for_a_free_energy_eV": {"note": "Those two gases can't be in equilibrium together. In H₂, water sets a far lower potential for O, which wasn't calculated."}}], "level_(+1/−1)_from_the_conduction_edge_eV": {"r²SCAN": 1.22, "HSE06": 1.05, "DD-PBE0": 0.75, "HISS": 0.75, "HSE06, relaxed": 1.07}, "that_level_with_the_lower_forms_one_hop_away_eV": {"r²SCAN": 1.55, "HSE06": 1.39, "DD-PBE0": 1.06, "HISS": 0.9, "HSE06, relaxed": 1.39}, "stable_charge_at_the_conduction_edge,_before_any_hop": {"r²SCAN": "+1", "HSE06": "+1", "DD-PBE0": "+1", "HISS": "+1", "HSE06, relaxed": "+1"}, "those_methods_agree_on_it": true, "notes": ["At charge +1, it settled outside the places or the bonding that were searched, and the values are for where it went.", "At charge +1, the film doesn't go back once the defect is undone, but in r²SCAN stays 0.10 eV over where it began.", "At charge −1, in r²SCAN, the highest filled level lies over the conduction edge or within 0.3 eV of it, so in a larger cell the band may take its electrons."], "note_on_the_runs": "A run of rough relaxations has up to four, with the time of all and the steps of the longest.", "run_times": ["rough r²SCAN relaxations of a search, in our DFT code, 46 runs (152 atoms): 44 to 1,272 s each on 4 vCPUs (AMD EPYC, AMD EPYC 9755, Intel Xeon).", "relaxations with a learned potential, and not DFT, 2 runs (152 atoms): 6 to 8 s each on one shared H100.", "r²SCAN relaxation and single point, in our DFT code, 5 runs (152 atoms): 135 to 583 s each on 8 vCPUs (AMD EPYC, AMD EPYC 9755, Intel Xeon).", "single points in HSE06, DD-PBE0, HISS, with the search for lower states, in our DFT code, 4 runs (152 atoms): 34 to 39 s each on one H100.", "HSE06 relaxation and single point, in our DFT code, 4 runs (152 atoms): 20 to 22 s each on one H100.", "r²SCAN force constants by finite differences, in our DFT code, 3 runs (152 atoms): 178 to 242 s each on 8 vCPUs (AMD EPYC 9755).", "the molecule O₂ in each method, in our DFT code (2 atoms): 72 s on one H200.", "the molecule H₂ in each method, in our DFT code (2 atoms): 55 s on one H200.", "single points in r²SCAN, HSE06, DD-PBE0, HISS, with the search for lower states, in our DFT code (152 atoms): 98 s on one H100.", "single points in HSE06, with the search for lower states, in our DFT code (152 atoms): 32 s on one H100."]}